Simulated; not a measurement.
{"formula": "Cs2Pd2ThTe4", "space_group": "C2/m", "property": "orbital make-up of the electronic states", "method": {"name": "r²SCAN+rVV10, with Löwdin's projections of the states", "program": "our DFT code", "known_error": "In our tests on 61 crystals, our DFT code and VASP agreed within 0.05 eV on a centre and 1 point on a share nine times in ten, but another choice of orbitals often changes a share by 10 to 60% of itself, and typically moves a centre by 0.1 eV, or by 0.3 for an early metal's d and 0.7 for a metal's p."}, "notes": ["Our DFT code projects the states on free atoms' orbitals, made orthogonal by Löwdin's method, and our own script averages over energy, so counts and shares are approximate.", "A shell's centre is the mean energy of the middle 80% of its filled states, over all its element's atoms, and its marks are the means around their 10% and 90% points. Its count includes its share of the bonds, so a formally empty shell has one too.", "Energies are from the Fermi level, and states are counted down to −12 eV, or −17 for Cs 5p, Th 6d, Te 5s and Te 5p. A shell may have gaps between its marks, so its centre is a mean and needn't be a level. Weight in a distant band can pull a mark far out, and the centre too.", "Densities of states are of both spins, and are converged to about 5%, except beside narrow peaks and in dips. Those at the Fermi level are averaged over about 0.1 eV, so beside a steep edge they take in its tail.", "The empty d shell of Cs isn't projected on, though those of Ca, Sr and Ba are. So the other atoms' figures take in part of that weight, and can read up to about a fifth higher than they would beside one of those three.", "The rest of the states lies in shells that aren't named, such as most elements' outer s, or in no orbital, as between the atoms. Most metals' empty p shells aren't projected on, so their neighbours' counts and shares take in part of that weight.", "The d shell of Th is wide enough to take in part of the neighbours' states, so its weight in the filled states and at the Fermi level can be too high.", "The f shell of Th is empty in the free atom, so its count is mixed in from other states, and its weight in the filled states and at the Fermi level depends much on the projection.", "These states are calculated without spin–orbit coupling, which would split Cs 5p, Te 5p, Th 5f and Th 6d."], "values": {"filled_shells": {"Cs 5p": {"electrons_per_atom": 6.0, "centre_eV": -9.2, "lower_mark_eV": -9.5, "upper_mark_eV": -9.0}, "Pd 4d": {"electrons_per_atom": 9.4, "centre_eV": -2.49, "lower_mark_eV": -4.1, "upper_mark_eV": -0.7}, "Th 6d": {"electrons_per_atom": 2.5, "centre_eV": null, "lower_mark_eV": null, "upper_mark_eV": -0.8}, "Th 5f": {"electrons_per_atom": 0.6, "centre_eV": -1.31, "lower_mark_eV": -4.2, "upper_mark_eV": -0.2}, "Te 5s": {"electrons_per_atom": 1.7, "centre_eV": -11.11, "lower_mark_eV": -11.7, "upper_mark_eV": -8.4}, "Te 5p": {"electrons_per_atom": 4.6, "centre_eV": -2.61, "lower_mark_eV": -4.3, "upper_mark_eV": -0.6}}, "states_at_the_fermi_level_per_eV_per_atom": 0.39, "mean_states_per_eV_per_atom_in_ranges_from_the_fermi_level": {"−1.5 to 0 eV": 0.73, "−0.3 to 0 eV": 0.66, "0 to 0.3 eV": 0.38, "0 to 1.5 eV": 0.19}, "shares_at_the_fermi_level_percent": {"Te 5p": 47, "Pd 4d": 36, "Th 6d": 5, "Th 5f": 5, "Te 5s": 1, "the rest": 6}, "states_at_the_fermi_level_per_eV_per_atom_of_its_element": {"Pd 4d": 0.63, "Th 6d": 0.19, "Th 5f": 0.16, "Te 5s": 0.01, "Te 5p": 0.41}}, "structure": {"cell": {"a": 16.082, "b": 4.427, "c": 8.983, "beta": 107.02}, "sites": [["Cs", "4i", 0.1368, 0, 0.56], ["Pd", "4i", 0.3179, 0, 0.005], ["Th", "2a", 0, 0, 0], ["Te", "4i", 0.2013, 0, 0.1663], ["Te", "4i", 0.4821, 0, 0.2356]], "relaxed_in": "r²SCAN+rVV10", "starting_structure": "a calculated one from the Alexandria database"}, "ground_state": {"method": "r²SCAN+rVV10", "program": "our DFT code", "energy_above_hull_meV_per_atom": 50, "magnetic_order": "none"}, "notes_on_the_results": {"notes": ["Part of Th 6d lies far down, among the s bands, which pull its lower mark down to −9.3 eV, and can pull its centre too, which comes out at −3.07 eV, so neither is given as a value.", "Within 1.5 eV of the Fermi level the density of states, per eV and atom and averaged over about 0.1 eV, is highest (1.07) at −0.45 eV. It stays above half of that from −0.83 to −0.08 eV. Within 1.5 eV of the Fermi level it is lowest (0.051) at +1.05 eV."]}, "run_times": {"this_property": ["Our DFT code, r²SCAN+rVV10 single point with density of states (9 atoms, 256 k-points, 2,048-point k-mesh for the density of states): 94 s on 16 vCPUs (Intel Xeon)."]}}